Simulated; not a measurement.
{"material": "amorphous SiO₂/largely crystalline HfO₂ with an oxide layer of 50% Ba and 50% Mg", "family": "dipole layers between amorphous silica and largely crystalline hafnia", "design": {"dopant": "Ba", "codopant": "Mg", "share": 50}, "added_cations_1e14_per_cm2": {"Ba": 3.63, "Mg": 3.63}, "method": "Learned potentials made this structure. NEP89 quenched the two films, and PET-MAD relaxed them, and then, with every mass set to 25 u, melted the middle of the stack at 5000 K, held it at 3200 K for 4.5 ps, cooled it to 1400 K in 9 ps and then to 100 K, and relaxed it. r²SCAN at 500 eV (PAW, Γ point, dipole correction) then relaxed it for up to 12 steps, towards 0.12 eV/Å. Atoms tagged 0 stayed where the potentials put them, and those tagged 2 moved as one body. The undoped stacks' and crystalline oxides' values were calculated beforehand in the DFT code, with the same PAW files. A threshold shift is the vacuum step of a blank, which is the same stack with a layer of HfO₂, less this stack's.", "check_against_measurements": "This method missed its check: for six elements, differences between mean shifts were 0.32 V off, where 0.25 was allowed and predicting no change gives 0.44. That supports a large change's direction, and not its size. The other quantities are unchecked. No measured shift was compared for Ba.", "limits": "There is no silicon channel, gate metal or fixed charge, and the layer was put at the interface by hand. The potentials have no explicit long-range electrostatics. PET-MAD's energies favour large dipoles more than r²SCAN's do, so it probably exaggerates differences between layers. The slab's free faces can set its gap. The melt's height is fixed by an assumed volume for each oxide, which the added thickness mostly repeats.", "note": "This is one small glass. Its step scatters from glass to glass by 0.6 to 1.2 V, depending on the layer, so only the mean of many is a prediction. A state's shares are as the DFT code divides it among the atoms, and another division would give other shares.", "zero_of_the_shifts": "The blank only adds HfO₂ to HfO₂, which should shift nothing, yet its vacuum step lies 0.26 ± 0.05 V from that of the stack with no layer, for an unknown cause. So the zero of these shifts is unsure by about that much, and those from the blank were mostly more negative than the measured ones.", "threshold_shift_of_all_cells_V": {"mean": -0.983, "standard_error": 0.074, "cells": 128, "mean_from_the_stack_with_no_layer": -0.718}, "r2SCAN": {"vacuum_step_hafnia_less_silica_eV": 0.369, "slab_gap_eV": 3.683, "highest_filled_state_shares": {"O": 0.95, "Si": 0.0, "Hf": 0.05, "Ba": 0.0, "Mg": 0.0}, "lowest_empty_state_shares": {"O": 0.71, "Si": 0.22, "Hf": 0.0, "Ba": 0.06, "Mg": 0.01}, "threshold_shift_V": -1.708, "largest_force_left_eV_per_angstrom": 0.117, "dopants": {"Ba": {"effective_coordination_number": 4.94, "oxygen_bond_angstrom": 2.715, "share_of_its_oxygens_on_Si": 0.73, "share_of_its_oxygens_on_Hf": 0.36}, "Mg": {"effective_coordination_number": 4.56, "oxygen_bond_angstrom": 2.035, "share_of_its_oxygens_on_Si": 0.64, "share_of_its_oxygens_on_Hf": 0.43}}, "Si_O_Si_bridges": 40, "oxygens_on_one_Si": 16, "O_O_bonds": 0}, "structure_from_the_learned_potentials": {"cell_angstrom": [10.5, 10.5, 29.0], "elements": "O Si O O O O Si O O O Si O O O Si O O Si O Si O Si O O O Si O Si Si O Si Si O O O O Si O O O O O Si O O O O O Si Si Si Si O O O O O O O O Si O O Si Si Si O O Si O Si O Hf O O O Hf Hf Hf O O O Hf Hf O O O Hf Hf O O Hf O O O O Hf O O Hf Hf Hf O O O O O O Hf O Hf O O O O O Hf O Hf Hf O Hf O Hf O O O O O O Hf O Hf O O O O O Hf Hf O O O O O O Ba Mg Mg Ba Mg O O Ba Mg O O Ba O O", "tags": "1010111101100101101110101000101111011100001000010010101001000001011011002222222111221221121211111221122211222111212121212121212122112212121112111111111111111111", "positions_angstrom": [[8.748, 2.458, 15.809], [9.276, 6.598, 8.838], [2.491, 0.239, 11.15], [2.996, 5.014, 5.121], [7.074, 2.356, 11.027], [7.461, 10.308, 10.861], [1.764, 3.215, 12.399], [10.195, 0.064, 11.376], [1.563, 6.036, 6.852], [8.757, 6.262, 10.31], [1.156, 0.243, 12.13], [9.256, 2.443, 7.406], [2.486, 1.594, 8.846], [8.809, 8.366, 11.951], [8.118, 1.306, 7.295], [8.477, 0.062, 13.362], [2.162, 6.677, 13.593], [5.619, 5.34, 8.392], [3.634, 0.215, 17.361], [3.406, 0.636, 9.851], [6.609, 6.859, 11.734], [3.418, 9.474, 7.375], [5.238, 10.26, 15.139], [8.483, 7.932, 8.32], [3.65, 8.402, 15.884], [4.455, 5.193, 5.824], [5.246, 6.572, 5.462], [1.819, 4.564, 6.188], [9.157, 1.025, 16.506], [4.248, 5.209, 7.482], [4.552, 9.658, 16.501], [9.757, 4.528, 13.128], [10.243, 4.477, 14.619], [8.745, 3.221, 12.868], [0.328, 7.123, 8.785], [4.193, 5.795, 12.322], [8.719, 10.0, 11.871], [0.513, 4.266, 12.089], [0.644, 3.569, 8.693], [4.739, 2.2, 7.538], [10.146, 8.079, 6.41], [4.772, 8.794, 6.799], [8.252, 6.877, 11.723], [6.522, 4.073, 7.873], [7.016, 1.912, 6.261], [3.622, 9.763, 8.978], [6.17, 6.789, 7.92], [5.0, 0.943, 10.241], [5.922, 2.996, 6.782], [5.887, 7.631, 6.547], [6.657, 1.068, 10.169], [8.675, 8.676, 6.894], [1.414, 9.64, 13.228], [8.685, 10.321, 6.943], [1.029, 1.774, 12.888], [0.257, 4.085, 6.085], [2.465, 3.141, 6.71], [2.729, 3.056, 11.188], [2.119, 8.528, 7.228], [7.323, 1.287, 8.709], [10.026, 3.853, 7.539], [3.101, 0.407, 6.642], [5.366, 3.873, 5.522], [5.621, 5.55, 11.593], [0.922, 7.451, 7.291], [7.123, 2.951, 12.525], [8.977, 5.933, 12.822], [9.201, 5.213, 7.939], [3.198, 5.472, 13.679], [5.295, 5.311, 9.983], [3.167, 1.871, 7.39], [7.318, 8.254, 6.056], [9.787, 2.486, 22.349], [8.432, 9.49, 23.81], [3.182, 5.986, 23.82], [8.432, 5.986, 23.811], [9.8, 5.985, 22.343], [7.131, 4.234, 23.449], [9.8, 9.487, 22.341], [5.317, 2.854, 16.491], [1.818, 5.707, 19.695], [6.96, 8.96, 19.916], [1.885, 7.736, 23.45], [7.137, 7.737, 23.441], [7.005, 3.565, 18.983], [8.374, 0.75, 21.859], [5.982, 2.488, 23.878], [0.285, 0.83, 19.642], [8.775, 7.872, 19.678], [3.124, 4.229, 21.868], [4.082, 5.503, 15.025], [1.877, 0.738, 23.457], [7.278, 6.571, 19.039], [4.265, 9.281, 20.216], [8.436, 8.641, 17.822], [7.289, 4.999, 16.368], [3.526, 6.537, 16.693], [0.73, 2.486, 23.879], [5.653, 4.234, 22.065], [5.858, 4.342, 17.599], [3.0, 4.052, 19.733], [4.548, 5.987, 22.347], [0.404, 4.234, 22.066], [5.992, 5.992, 23.869], [1.863, 10.047, 19.624], [4.587, 5.983, 20.251], [3.136, 7.738, 21.865], [5.652, 0.74, 22.065], [4.536, 2.488, 22.356], [4.296, 2.556, 20.257], [3.771, 0.7, 19.458], [1.629, 6.037, 16.683], [5.993, 9.485, 23.871], [5.762, 9.029, 17.487], [5.663, 7.738, 22.053], [9.435, 6.424, 16.804], [7.13, 0.739, 23.448], [1.989, 2.208, 19.15], [4.547, 9.488, 22.349], [2.215, 8.041, 19.913], [3.173, 2.489, 23.838], [5.439, 7.563, 19.326], [8.374, 4.227, 21.861], [8.693, 4.098, 19.721], [0.74, 5.99, 23.873], [5.456, 6.455, 17.408], [3.181, 9.489, 23.821], [9.786, 2.493, 20.284], [0.404, 0.741, 22.066], [3.123, 0.75, 21.87], [7.507, 7.061, 16.774], [3.728, 4.506, 17.915], [1.879, 4.234, 23.456], [8.424, 2.488, 23.828], [2.589, 3.918, 13.653], [0.414, 7.737, 22.056], [5.701, 0.839, 18.913], [8.387, 7.739, 21.856], [7.218, 10.28, 18.449], [0.396, 5.943, 18.212], [9.552, 5.938, 20.173], [0.74, 9.484, 23.872], [3.414, 7.651, 18.452], [9.692, 9.71, 20.258], [6.505, 2.079, 13.665], [9.897, 4.166, 18.108], [2.155, 4.985, 9.754], [6.691, 2.018, 15.54], [9.145, 4.384, 16.232], [0.04, 7.871, 14.832], [9.645, 1.634, 14.026], [9.377, 0.895, 18.121], [7.626, 0.364, 16.369], [2.886, 2.594, 16.164], [7.161, 9.796, 14.748], [7.604, 7.974, 15.064], [6.42, 4.397, 12.333], [3.766, 8.739, 13.24], [0.396, 7.813, 18.976], [10.305, 0.454, 15.563]]}, "structure_after_r2SCAN": {"cell_angstrom": [10.5, 10.5, 29.0], "elements": "O Si O O O O Si O O O Si O O O Si O O Si O Si O Si O O O Si O Si Si O Si Si O O O O Si O O O O O Si O O O O O Si Si Si Si O O O O O O O O Si O O Si Si Si O O Si O Si O Hf O O O Hf Hf Hf O O O Hf Hf O O O Hf Hf O O Hf O O O O Hf O O Hf Hf Hf O O O O O O Hf O Hf O O O O O Hf O Hf Hf O Hf O Hf O O O O O O Hf O Hf O O O O O Hf Hf O O O O O O Ba Mg Mg Ba Mg O O Ba Mg O O Ba O O", "tags": "1010111101100101101110101000101111011100001000010010101001000001011011002222222111221221121211111221122211222111212121212121212122112212121112111111111111111111", "positions_angstrom": [[8.406, 2.677, 15.772], [9.276, 6.598, 8.838], [2.514, 0.289, 11.16], [2.996, 5.014, 5.121], [6.933, 2.566, 10.872], [7.486, 10.488, 10.959], [1.772, 3.328, 12.341], [10.256, 0.119, 11.303], [1.563, 6.036, 6.852], [8.772, 6.297, 10.32], [1.166, 0.36, 12.131], [9.256, 2.443, 7.406], [2.486, 1.594, 8.846], [8.806, 8.461, 11.896], [8.118, 1.306, 7.295], [8.672, 0.155, 13.385], [2.036, 6.807, 13.378], [5.619, 5.34, 8.392], [3.558, 0.365, 17.228], [3.413, 0.647, 9.854], [6.632, 6.888, 11.713], [3.418, 9.474, 7.375], [5.263, 10.501, 15.094], [8.483, 7.932, 8.32], [3.637, 8.595, 15.748], [4.455, 5.193, 5.824], [5.246, 6.572, 5.462], [1.819, 4.564, 6.188], [9.025, 1.337, 16.465], [4.248, 5.209, 7.482], [4.52, 9.834, 16.405], [9.738, 4.567, 12.992], [10.185, 4.226, 14.471], [8.672, 3.343, 12.642], [0.328, 7.123, 8.785], [4.125, 5.953, 12.182], [8.795, 10.109, 11.881], [0.506, 4.356, 11.968], [0.644, 3.569, 8.693], [4.739, 2.2, 7.538], [10.146, 8.079, 6.41], [4.772, 8.794, 6.799], [8.269, 6.957, 11.725], [6.522, 4.073, 7.873], [7.016, 1.912, 6.261], [3.622, 9.763, 8.978], [6.17, 6.789, 7.92], [5.001, 0.943, 10.223], [5.922, 2.996, 6.782], [5.887, 7.631, 6.547], [6.644, 1.157, 10.171], [8.675, 8.676, 6.894], [1.424, 9.8, 13.266], [8.685, 10.321, 6.943], [1.039, 1.902, 12.821], [0.257, 4.085, 6.085], [2.465, 3.141, 6.71], [2.756, 3.155, 11.142], [2.119, 8.528, 7.228], [7.323, 1.287, 8.709], [10.026, 3.853, 7.539], [3.101, 0.407, 6.642], [5.366, 3.873, 5.522], [5.594, 5.618, 11.593], [0.922, 7.451, 7.291], [7.049, 3.023, 12.422], [9.021, 6.029, 12.832], [9.201, 5.213, 7.939], [3.121, 5.659, 13.548], [5.325, 5.327, 9.976], [3.167, 1.871, 7.39], [7.318, 8.254, 6.056], [9.732, 2.676, 22.177], [8.377, 9.68, 23.638], [3.126, 6.176, 23.647], [8.376, 6.176, 23.639], [9.744, 6.175, 22.17], [7.075, 4.424, 23.276], [9.744, 9.677, 22.168], [5.114, 3.027, 16.209], [1.751, 5.879, 19.504], [6.914, 9.14, 19.774], [1.83, 7.926, 23.277], [7.081, 7.927, 23.268], [6.964, 3.762, 18.689], [8.318, 0.94, 21.687], [5.927, 2.678, 23.705], [0.226, 1.026, 19.51], [8.735, 8.049, 19.514], [3.068, 4.418, 21.696], [4.047, 5.838, 14.84], [1.822, 0.928, 23.284], [7.222, 6.765, 18.889], [4.224, 9.477, 20.053], [8.387, 8.798, 17.663], [7.177, 5.224, 16.111], [3.466, 6.713, 16.588], [0.674, 2.676, 23.707], [5.597, 4.424, 21.892], [5.775, 4.474, 17.296], [3.034, 4.315, 19.571], [4.492, 6.176, 22.175], [0.348, 4.424, 21.894], [5.936, 6.181, 23.697], [1.802, 10.231, 19.469], [4.494, 6.117, 20.066], [3.08, 7.928, 21.693], [5.596, 0.93, 21.892], [4.48, 2.678, 22.184], [4.259, 2.756, 20.077], [3.726, 0.894, 19.306], [1.549, 6.254, 16.487], [5.937, 9.675, 23.698], [5.715, 9.175, 17.371], [5.607, 7.928, 21.881], [9.356, 6.562, 16.61], [7.075, 0.929, 23.276], [1.97, 2.386, 18.942], [4.491, 9.678, 22.176], [2.131, 8.236, 19.751], [3.118, 2.679, 23.665], [5.389, 7.747, 19.186], [8.319, 4.417, 21.688], [8.61, 4.277, 19.536], [0.685, 6.18, 23.701], [5.398, 6.616, 17.263], [3.126, 9.679, 23.649], [9.749, 2.707, 20.12], [0.348, 0.931, 21.893], [3.067, 0.94, 21.698], [7.417, 7.238, 16.614], [3.653, 4.726, 17.695], [1.823, 4.423, 23.283], [8.368, 2.678, 23.656], [2.56, 4.091, 13.575], [0.359, 7.927, 21.884], [5.643, 1.022, 18.687], [8.332, 7.928, 21.683], [7.191, 10.464, 18.337], [0.324, 6.102, 18.034], [9.499, 6.106, 19.977], [0.684, 9.674, 23.7], [3.354, 7.845, 18.31], [9.65, 9.888, 20.086], [6.566, 1.975, 13.48], [9.83, 4.323, 17.928], [2.184, 5.062, 9.738], [6.357, 1.899, 15.389], [9.004, 4.541, 16.083], [0.036, 8.048, 14.771], [9.607, 1.998, 14.055], [9.192, 1.126, 18.078], [7.638, 0.443, 16.238], [2.568, 2.668, 16.158], [7.203, 9.942, 14.616], [7.513, 8.102, 14.871], [6.266, 4.446, 12.426], [3.776, 8.862, 13.198], [0.341, 7.985, 18.775], [10.364, 1.033, 15.643]]}, "run_times": ["melt and quench of 2 cells with the learned potential PET-MAD, 64 runs (160 atoms): 2,010 to 4,848 s each on 4 vCPUs (AMD EPYC, Intel Xeon).", "r²SCAN relaxation, 128 runs (160 atoms): 110 to 1,041 s each on 16 vCPUs (AMD EPYC, Intel Xeon).", "HSE06 single point, 4 runs (160 atoms): 398 to 559 s each on 16 vCPUs (AMD EPYC)."]}